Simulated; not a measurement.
{"formula": "Hg2Tl6Sb", "space_group": "P-62m", "property": "relaxed structure and formation energy", "method": {"name": "r²SCAN", "program": "our DFT code", "known_error": "On alloys and other crystals with few anions or none in our tests, it missed measured formation enthalpies by 0.05 eV per atom and volumes by 1.5% on average. Its competing phases and elements may have used any of our builds. Put on one zero, their energies agreed within 0.13 meV per atom in nine of ten, but about one magnetic run in fifty ended in another state."}, "notes": ["A learned potential took the relaxation's first steps, and DFT finished it. No distortion of lower symmetry was looked for, except any that an order of spins or orbitals brings, so the crystal may be unstable against one.", "The values with spin–orbit coupling rest on a further run, with no atom moved. All the others leave it out. In our tests on six compounds, our DFT code and VASP differed by 0.01 eV per atom on average in the coupling's effect on the formation energy.", "The hull is built from a list of measured and predicted phases of these elements, in the same method. Most of those were relaxed by a learned potential and then loosely by DFT, which in a few left the potential's cell as it was.", "Without spin–orbit coupling, which lowers free atoms of Tl, Pb, Bi and Po, the cohesive energy is too high.", "The states at the Fermi level are averaged over about 0.1 eV.", "A label such as Tl1 counts that element's sites, in the structure's order.", "Our list of phases has no other structure of this formula, so none was compared."], "values": {"formation_energy_eV_per_atom": -0.024, "energy_above_hull_meV_per_atom": 9, "cohesive_energy_eV_per_atom": 1.8, "band_gap_eV": 0.0, "states_at_fermi_level_per_eV_per_atom": 0.26, "unenhanced_sommerfeld_coefficient_mJ_per_K2_per_mol_of_atoms": 0.62, "density_g_per_cm3": 10.52, "volume_Å3_per_atom": 30.67, "magnetic_order": "none", "formation_energy_with_spin_orbit_eV_per_atom": -0.003, "band_gap_with_spin_orbit_eV": 0.0, "states_at_fermi_level_with_spin_orbit_per_eV_per_atom": 0.28, "dimensions_of_bonding": 3, "is_polar": false, "nearest_neighbours_Å": {"Hg–Tl": 3.16, "Tl–Sb": 3.16}, "neighbours": {"Hg": "9 Tl (3 at 3.16 and 6 at 3.41 Å)", "Tl1": "2 Sb at 3.16 Å, 2 Hg at 3.16 Å and 6 Tl (2 at 3.60 and 4 at 3.72 Å)", "Tl2": "1 Sb at 3.40 Å, 4 Hg at 3.41 Å and 6 Tl (2 at 3.60 and 4 at 3.72 Å)", "Sb": "9 Tl (6 at 3.16 and 3 at 3.40 Å) [tricapped trigonal prism]"}, "lowest_mixture_of_other_formulas": [{"formula": "Tl3Sb", "space_group": "P6_3/m", "share_of_atoms": 0.444, "formation_energy_eV_per_atom": -0.049, "structure_is_from": "our own calculations"}, {"formula": "Hg3Tl", "space_group": "Pm-3m", "share_of_atoms": 0.296, "formation_energy_eV_per_atom": -0.036, "structure_is_from": "the Materials Project"}, {"formula": "Tl", "share_of_atoms": 0.259}], "energy_above_that_mixture_meV_per_atom": 9}, "structure": {"cell": {"a": 8.507, "c": 4.404}, "sites": [["Hg", "2c", "1/3", "2/3", 0], ["Tl", "3f", 0.266, 0, 0], ["Tl", "3g", 0.6005, 0, 0.5], ["Sb", "1b", 0, 0, 0.5]], "relaxed_in": "r²SCAN", "before_relaxation": {"source": "a calculated one from the Alexandria database", "space_group": "P-62m", "cell": {"a": 8.59, "c": 4.445}, "sites": [["Hg", "2c", "1/3", "2/3", 0], ["Tl", "3f", 0.2646, 0, 0], ["Tl", "3g", 0.6023, 0, 0.5], ["Sb", "1b", 0, 0, 0.5]]}}, "notes_on_the_results": {"notes": ["The formation energy is relative to solid Hg, hcp Tl and rhombohedral Sb.", "The relaxed crystal is itself among the listed phases, one from Alexandria.", "No lower state came from starting with parallel or opposed spins."]}, "run_times": {"relaxation_and_ground_state": ["The learned potential PET-MAD, first guess at the structure, which DFT may not use (9 atoms): 10 s on 4 vCPUs (Intel Xeon).", "Our DFT code, r²SCAN single point, 9 runs: from 8 s (9 atoms, 128 k-points, light settings) to 77 s (9 atoms, 128 k-points, spin-polarised, light settings) on 4 vCPUs, summing to 4.6 min.", "Our DFT code, r²SCAN relaxation, 2 runs (9 atoms): 19 s (225 k-points, 5 steps) and 36 s (396 k-points, 4 steps) on 4 vCPUs.", "Our DFT code, r²SCAN single point with band energies (9 atoms, 225 k-points, bands at 98 k-points): 22 s on 4 vCPUs (Intel Xeon 6975P-C).", "Our DFT code, r²SCAN single point with density of states (9 atoms, 112 k-points, 896-point k-mesh for the density of states): 28 s on 4 vCPUs (AMD EPYC).", "Our DFT code, r²SCAN+SOC single point with density of states (9 atoms, 112 k-points, 896-point k-mesh for the density of states): 1.7 min on 4 vCPUs (Intel Xeon 6975P-C).", "Together these used 33 vCPU-minutes."]}}